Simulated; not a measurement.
{"formula": "Li2CdSiS4", "space_group": "Pmn2_1", "property": "effective masses", "method": {"name": "r²SCAN without spin–orbit coupling or phonons, as the bare bands' conductivity masses, averaged over each edge's carriers at 300 K", "program": "The DFT code and BoltzTraP2 26.3.1", "known_error": "In our tests against HSE06 with spin–orbit coupling, r²SCAN's mean masses were 8% off for the electrons of 12 semiconductors and 13% off for the holes of nine, which were mostly too light."}, "notes": ["A carrier's mass is the harmonic mean over directions.", "The distance to the next band is the least at one k-point, among the states within 0.1 eV of the edge.", "Coordinates of k are in the reciprocal axes of the conventional cell.", "The remaining notes are on the crystal's structure and ground state.", "The gap in r²SCAN is typically 20 to 30% too narrow, by our tests."], "structure": {"cell": {"a": 7.662, "b": 6.801, "c": 6.342}, "sites": [["Li", "4b", 0.2457, 0.1702, 0], ["Cd", "2a", 0, 0.3554, 0.4998], ["Si", "2a", 0, 0.6756, 1.0006], ["S", "2a", 0, 0.3761, 0.903], ["S", "2a", 0, 0.6947, 0.3361], ["S", "4b", 0.223, 0.8282, 0.8825]], "relaxed_in": "r²SCAN", "starting_structure": "a calculated one from the Open Quantum Materials Database"}, "values": {"electron_mass_mₑ": 0.32, "electron_masses_by_direction_mₑ": {"along a": 0.2, "along c": 0.43, "along b": 0.47}, "electron_density_of_states_mass_mₑ": 0.34, "effective_density_of_conduction_states_at_300_K_per_cm3": 4.9e+18, "conduction_bottom_at": "Γ", "distance_to_the_next_conduction_band_eV": 0.5, "hole_mass_mₑ": 1.7, "hole_masses_by_direction_mₑ": {"along a": 0.74, "along c": 3.4, "along b": 7.9}, "hole_density_of_states_mass_mₑ": 3.0, "effective_density_of_valence_states_at_300_K_per_cm3": 1.3e+20, "valence_top_at": "zone-boundary point k = (0, 0.5, 0)", "distance_to_the_next_valence_band_eV": 0.13}, "ground_state": {"method": "r²SCAN", "program": "dft", "energy_above_hull_meV_per_atom": 0, "magnetic_order": "none"}, "notes_on_the_results": {"notes": ["The valence band comes within 0.02 eV of its top at Γ too."]}, "run_times": {"this_property": ["r²SCAN single point with band energies, 6 runs (16 atoms, 36 k-points): from 8 s (bands at 39 k-points) to 30 s (bands at 320 k-points) on 16 vCPUs (AMD EPYC), summing to 1.8 min.", "BoltzTraP2, band interpolation and Boltzmann transport (16 atoms, 8 bands, 608 irreducible k-points): 14 s on 4 vCPUs (AMD EPYC).", "Together these used 29 vCPU-minutes."]}}